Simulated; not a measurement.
{"series": "Pairs of H in oxygen vacancies in amorphous InGaZnO₄", "what_changes": "the rate at which its melt was cooled, of whose effect the cells' later ageing undoes a part", "about": "These values are gathered from the members' own records, and the series may have further members that aren't given here. A pair of members is compared in the methods that have both. The methods disagree on it if two put it in opposite orders, each by more than any stated margin, and it's otherwise too close to tell if one is within that margin. Signs are counted likewise. A percentage is null where the mean size is within the margin. Agreement between methods doesn't show that they're right.", "quantities": [{"quantity": "the share of sites that aren't at charge +2 with the Fermi level at the conduction edge, before any hop, in %", "methods_and_checks": ["Plane-wave PAW DFT, in periodic amorphous cells of about 72 metal atoms that a learned potential quenched and r²SCAN relaxed. r²SCAN found the structures, and the hybrids are single points there. DD-PBE0 has 1/ε∞ of exact exchange, and HISS is a double range-separated hybrid. \"HSE06, relaxed\" is no single point, but has each structure converged again in HSE06. At each charge DFT relaxed starting structures about the site, and for a full shell that stayed there a learned potential proposed more. The lowest form at the site was taken, which needn't be the lowest in the cell. Where hops were searched, it then settled, step by step, into any lower minimum that it reaches with its electrons kept, either over less than 0.2 eV or, if that minimum is no hop away, by a way no higher than its lowest hop. Values are for the settled form unless they say otherwise. At charge 0 only forms with both H on metals were searched, and others may lie lower. At +2, which was searched less widely, the pair is H₂, or one H on metal with a hydroxyl near it. A formation energy has the Fermi level at the conduction edge, counts O from ½O₂ and H from ½H₂ at rest, and has Kumagai and Oba's correction for a charge's images. A level (q/q′) is the Fermi level at which those charges tie. Levels are counted from the same method's conduction edge in the perfect cell, with its atoms at rest, so a negative one is in the gap and a positive one in the band. A site that traps nothing in r²SCAN counts as a donor in the hybrids too, in which no search was made. From each method's conduction edge, 29 levels lay on average 0.57 eV higher in r²SCAN than in the RPA with G₀W₀'s edge, and 0.40 higher in HSE06 (19 and 14% of G₀W₀'s gap). DD-PBE0's and HISS's differed from the RPA's by 2 and 5% of it (root mean squares), though their gaps are 17% wider. In a larger sample r²SCAN's offset from the RPA was about 60% greater in Ga₂O₃ than in In-rich films, and HSE06's 35% (from seven and eight levels), so both probably understate a fall in levels with Ga. Shallow forms may ionise in a larger cell, and are commonest in films with little Ga. We found no measured thermodynamic level or formation energy of this defect in an amorphous film, so those and their trends with composition are unchecked. HSE06's gap of amorphous InGaZnO₄ is 21% under measured ones, and DD-PBE0's and HISS's are 8 to 9% over."], "members": [{"member": "cooled at 3 K/ps", "note": "Of 8 sites.", "r²SCAN": 0.0, "HSE06": 0.0, "DD-PBE0": 12.0, "HISS": 12.0}, {"member": "cooled at 10 K/ps", "note": "Of 16 sites.", "r²SCAN": 0.0, "HSE06": 0.0, "DD-PBE0": 31.0, "HISS": 25.0}, {"member": "cooled at 270 K/ps", "note": "Of 8 sites.", "r²SCAN": 0.0, "HSE06": 0.0, "DD-PBE0": 25.0, "HISS": 25.0}], "agreement": {"margin": 25.0, "all methods": {"on_each_member's_sign": {"agree": 0, "disagree": 0, "too_close_to_tell": 3}, "on_each_pair's_order": {"agree": 0, "disagree": 0, "too_close_to_tell": 3}}, "HSE06 against r²SCAN": {"on_each_member's_sign": {"agree": 0, "disagree": 0, "too_close_to_tell": 3}, "on_each_pair's_order": {"agree": 0, "disagree": 0, "too_close_to_tell": 3}, "mean_difference": 0.0, "mean_absolute_difference_as_percent_of_the_mean_size": null, "mean_absolute_difference_in_changes_between_members_as_percent_of_their_mean_size": null}, "DD-PBE0 against r²SCAN": {"on_each_member's_sign": {"agree": 0, "disagree": 0, "too_close_to_tell": 3}, "on_each_pair's_order": {"agree": 0, "disagree": 0, "too_close_to_tell": 3}, "mean_difference": 22.7, "mean_absolute_difference_as_percent_of_the_mean_size": null, "mean_absolute_difference_in_changes_between_members_as_percent_of_their_mean_size": null}, "HISS against r²SCAN": {"on_each_member's_sign": {"agree": 0, "disagree": 0, "too_close_to_tell": 3}, "on_each_pair's_order": {"agree": 0, "disagree": 0, "too_close_to_tell": 3}, "mean_difference": 20.7, "mean_absolute_difference_as_percent_of_the_mean_size": null, "mean_absolute_difference_in_changes_between_members_as_percent_of_their_mean_size": null}}}, {"quantity": "the mean over sites of the level (+2/0) from the conduction edge, in eV", "methods_and_checks": ["Plane-wave PAW DFT, in periodic amorphous cells of about 72 metal atoms that a learned potential quenched and r²SCAN relaxed. r²SCAN found the structures, and the hybrids are single points there. DD-PBE0 has 1/ε∞ of exact exchange, and HISS is a double range-separated hybrid. \"HSE06, relaxed\" is no single point, but has each structure converged again in HSE06. At each charge DFT relaxed starting structures about the site, and for a full shell that stayed there a learned potential proposed more. The lowest form at the site was taken, which needn't be the lowest in the cell. Where hops were searched, it then settled, step by step, into any lower minimum that it reaches with its electrons kept, either over less than 0.2 eV or, if that minimum is no hop away, by a way no higher than its lowest hop. Values are for the settled form unless they say otherwise. At charge 0 only forms with both H on metals were searched, and others may lie lower. At +2, which was searched less widely, the pair is H₂, or one H on metal with a hydroxyl near it. A formation energy has the Fermi level at the conduction edge, counts O from ½O₂ and H from ½H₂ at rest, and has Kumagai and Oba's correction for a charge's images. A level (q/q′) is the Fermi level at which those charges tie. Levels are counted from the same method's conduction edge in the perfect cell, with its atoms at rest, so a negative one is in the gap and a positive one in the band. A site that has no such form, as one that traps nothing, has no value. Two sites of a cell that give the same values, as where they lead to one form, count once. The methods share their sites, so they can agree on a difference that is only the sites' scatter, and the margin is only about one standard error of a difference. From each method's conduction edge, 29 levels lay on average 0.57 eV higher in r²SCAN than in the RPA with G₀W₀'s edge, and 0.40 higher in HSE06 (19 and 14% of G₀W₀'s gap). DD-PBE0's and HISS's differed from the RPA's by 2 and 5% of it (root mean squares), though their gaps are 17% wider. In a larger sample r²SCAN's offset from the RPA was about 60% greater in Ga₂O₃ than in In-rich films, and HSE06's 35% (from seven and eight levels), so both probably understate a fall in levels with Ga. Shallow forms may ionise in a larger cell, and are commonest in films with little Ga. We found no measured thermodynamic level or formation energy of this defect in an amorphous film, so those and their trends with composition are unchecked. HSE06's gap of amorphous InGaZnO₄ is 21% under measured ones, and DD-PBE0's and HISS's are 8 to 9% over."], "members": [{"member": "cooled at 3 K/ps", "note": "Over 8 of 8 sites, with a standard error of about 0.07.", "r²SCAN": 0.72, "HSE06": 0.52, "DD-PBE0": 0.11, "HISS": 0.11, "HSE06, relaxed": 0.48}, {"member": "cooled at 10 K/ps", "note": "Over 14 of 16 sites, with a standard error of about 0.06.", "r²SCAN": 0.75, "HSE06": 0.58, "DD-PBE0": 0.18, "HISS": 0.22, "HSE06, relaxed": 0.55}, {"member": "cooled at 270 K/ps", "note": "Over 8 of 8 sites, with a standard error of about 0.05.", "r²SCAN": 0.69, "HSE06": 0.52, "DD-PBE0": 0.1, "HISS": 0.15, "HSE06, relaxed": 0.48}], "agreement": {"margin": 0.1, "all methods": {"on_each_member's_sign": {"agree": 2, "disagree": 0, "too_close_to_tell": 1}, "on_each_pair's_order": {"agree": 0, "disagree": 0, "too_close_to_tell": 3}}, "HSE06 against r²SCAN": {"on_each_member's_sign": {"agree": 3, "disagree": 0}, "on_each_pair's_order": {"agree": 0, "disagree": 0, "too_close_to_tell": 3}, "mean_difference": -0.18, "mean_absolute_difference_as_percent_of_the_mean_size": 25.0, "mean_absolute_difference_in_changes_between_members_as_percent_of_their_mean_size": null}, "DD-PBE0 against r²SCAN": {"on_each_member's_sign": {"agree": 2, "disagree": 0, "too_close_to_tell": 1}, "on_each_pair's_order": {"agree": 0, "disagree": 0, "too_close_to_tell": 3}, "mean_difference": -0.59, "mean_absolute_difference_as_percent_of_the_mean_size": 81.9, "mean_absolute_difference_in_changes_between_members_as_percent_of_their_mean_size": null}, "HISS against r²SCAN": {"on_each_member's_sign": {"agree": 3, "disagree": 0}, "on_each_pair's_order": {"agree": 0, "disagree": 0, "too_close_to_tell": 3}, "mean_difference": -0.56, "mean_absolute_difference_as_percent_of_the_mean_size": 77.8, "mean_absolute_difference_in_changes_between_members_as_percent_of_their_mean_size": null}, "HSE06, relaxed against r²SCAN": {"on_each_member's_sign": {"agree": 3, "disagree": 0}, "on_each_pair's_order": {"agree": 0, "disagree": 0, "too_close_to_tell": 3}, "mean_difference": -0.217, "mean_absolute_difference_as_percent_of_the_mean_size": 30.1, "mean_absolute_difference_in_changes_between_members_as_percent_of_their_mean_size": null}}}, {"quantity": "the mean over sites of the level (+2/0) from the conduction edge once each charge has made the most downhill of its lowest few hops, if any, in eV", "methods_and_checks": ["Plane-wave PAW DFT, in periodic amorphous cells of about 72 metal atoms that a learned potential quenched and r²SCAN relaxed. r²SCAN found the structures, and the hybrids are single points there. DD-PBE0 has 1/ε∞ of exact exchange, and HISS is a double range-separated hybrid. \"HSE06, relaxed\" is no single point, but has each structure converged again in HSE06. At each charge DFT relaxed starting structures about the site, and for a full shell that stayed there a learned potential proposed more. The lowest form at the site was taken, which needn't be the lowest in the cell. Where hops were searched, it then settled, step by step, into any lower minimum that it reaches with its electrons kept, either over less than 0.2 eV or, if that minimum is no hop away, by a way no higher than its lowest hop. Values are for the settled form unless they say otherwise. At charge 0 only forms with both H on metals were searched, and others may lie lower. At +2, which was searched less widely, the pair is H₂, or one H on metal with a hydroxyl near it. A formation energy has the Fermi level at the conduction edge, counts O from ½O₂ and H from ½H₂ at rest, and has Kumagai and Oba's correction for a charge's images. A level (q/q′) is the Fermi level at which those charges tie. Levels are counted from the same method's conduction edge in the perfect cell, with its atoms at rest, so a negative one is in the gap and a positive one in the band. A site that has no such form, as one that traps nothing, has no value. Two sites of a cell that give the same values, as where they lead to one form, count once. The methods share their sites, so they can agree on a difference that is only the sites' scatter, and the margin is only about one standard error of a difference. From each method's conduction edge, 29 levels lay on average 0.57 eV higher in r²SCAN than in the RPA with G₀W₀'s edge, and 0.40 higher in HSE06 (19 and 14% of G₀W₀'s gap). DD-PBE0's and HISS's differed from the RPA's by 2 and 5% of it (root mean squares), though their gaps are 17% wider. In a larger sample r²SCAN's offset from the RPA was about 60% greater in Ga₂O₃ than in In-rich films, and HSE06's 35% (from seven and eight levels), so both probably understate a fall in levels with Ga. Shallow forms may ionise in a larger cell, and are commonest in films with little Ga. We found no measured thermodynamic level or formation energy of this defect in an amorphous film, so those and their trends with composition are unchecked. HSE06's gap of amorphous InGaZnO₄ is 21% under measured ones, and DD-PBE0's and HISS's are 8 to 9% over."], "members": [{"member": "cooled at 3 K/ps", "note": "Over 8 of 8 sites, with a standard error of about 0.08.", "r²SCAN": 0.67, "HSE06": 0.46, "DD-PBE0": 0.05, "HISS": 0.07, "HSE06, relaxed": 0.42}, {"member": "cooled at 10 K/ps", "note": "Over 14 of 16 sites, with a standard error of about 0.07.", "r²SCAN": 0.67, "HSE06": 0.49, "DD-PBE0": 0.1, "HISS": 0.18, "HSE06, relaxed": 0.46}, {"member": "cooled at 270 K/ps", "note": "Over 8 of 8 sites, with a standard error of about 0.04.", "r²SCAN": 0.63, "HSE06": 0.44, "DD-PBE0": 0.02, "HISS": 0.05, "HSE06, relaxed": 0.41}], "agreement": {"margin": 0.12, "all methods": {"on_each_member's_sign": {"agree": 0, "disagree": 0, "too_close_to_tell": 3}, "on_each_pair's_order": {"agree": 0, "disagree": 0, "too_close_to_tell": 3}}, "HSE06 against r²SCAN": {"on_each_member's_sign": {"agree": 3, "disagree": 0}, "on_each_pair's_order": {"agree": 0, "disagree": 0, "too_close_to_tell": 3}, "mean_difference": -0.193, "mean_absolute_difference_as_percent_of_the_mean_size": 29.4, "mean_absolute_difference_in_changes_between_members_as_percent_of_their_mean_size": null}, "DD-PBE0 against r²SCAN": {"on_each_member's_sign": {"agree": 0, "disagree": 0, "too_close_to_tell": 3}, "on_each_pair's_order": {"agree": 0, "disagree": 0, "too_close_to_tell": 3}, "mean_difference": -0.6, "mean_absolute_difference_as_percent_of_the_mean_size": 91.4, "mean_absolute_difference_in_changes_between_members_as_percent_of_their_mean_size": null}, "HISS against r²SCAN": {"on_each_member's_sign": {"agree": 1, "disagree": 0, "too_close_to_tell": 2}, "on_each_pair's_order": {"agree": 0, "disagree": 0, "too_close_to_tell": 3}, "mean_difference": -0.557, "mean_absolute_difference_as_percent_of_the_mean_size": 84.8, "mean_absolute_difference_in_changes_between_members_as_percent_of_their_mean_size": null}, "HSE06, relaxed against r²SCAN": {"on_each_member's_sign": {"agree": 3, "disagree": 0}, "on_each_pair's_order": {"agree": 0, "disagree": 0, "too_close_to_tell": 3}, "mean_difference": -0.227, "mean_absolute_difference_as_percent_of_the_mean_size": 34.5, "mean_absolute_difference_in_changes_between_members_as_percent_of_their_mean_size": null}}}, {"quantity": "the mean over sites of the formation energy at charge +2, in eV", "methods_and_checks": ["Plane-wave PAW DFT, in periodic amorphous cells of about 72 metal atoms that a learned potential quenched and r²SCAN relaxed. r²SCAN found the structures, and the hybrids are single points there. DD-PBE0 has 1/ε∞ of exact exchange, and HISS is a double range-separated hybrid. \"HSE06, relaxed\" is no single point, but has each structure converged again in HSE06. At each charge DFT relaxed starting structures about the site, and for a full shell that stayed there a learned potential proposed more. The lowest form at the site was taken, which needn't be the lowest in the cell. Where hops were searched, it then settled, step by step, into any lower minimum that it reaches with its electrons kept, either over less than 0.2 eV or, if that minimum is no hop away, by a way no higher than its lowest hop. Values are for the settled form unless they say otherwise. At charge 0 only forms with both H on metals were searched, and others may lie lower. At +2, which was searched less widely, the pair is H₂, or one H on metal with a hydroxyl near it. A formation energy has the Fermi level at the conduction edge, counts O from ½O₂ and H from ½H₂ at rest, and has Kumagai and Oba's correction for a charge's images. A level (q/q′) is the Fermi level at which those charges tie. Levels are counted from the same method's conduction edge in the perfect cell, with its atoms at rest, so a negative one is in the gap and a positive one in the band. A site that has no such form, as one that traps nothing, has no value. Two sites of a cell that give the same values, as where they lead to one form, count once. The methods share their sites, so they can agree on a difference that is only the sites' scatter, and the margin is only about one standard error of a difference. From each method's conduction edge, 29 levels lay on average 0.57 eV higher in r²SCAN than in the RPA with G₀W₀'s edge, and 0.40 higher in HSE06 (19 and 14% of G₀W₀'s gap). DD-PBE0's and HISS's differed from the RPA's by 2 and 5% of it (root mean squares), though their gaps are 17% wider. In a larger sample r²SCAN's offset from the RPA was about 60% greater in Ga₂O₃ than in In-rich films, and HSE06's 35% (from seven and eight levels), so both probably understate a fall in levels with Ga. Shallow forms may ionise in a larger cell, and are commonest in films with little Ga. We found no measured thermodynamic level or formation energy of this defect in an amorphous film, so those and their trends with composition are unchecked. HSE06's gap of amorphous InGaZnO₄ is 21% under measured ones, and DD-PBE0's and HISS's are 8 to 9% over."], "members": [{"member": "cooled at 3 K/ps", "note": "Over 8 of 8 sites, with a standard error of about 0.16.", "r²SCAN": 2.62, "HSE06": 2.87, "DD-PBE0": 3.69, "HISS": 3.87, "HSE06, relaxed": 2.94}, {"member": "cooled at 10 K/ps", "note": "Over 15 of 16 sites, with a standard error of about 0.11.", "r²SCAN": 2.44, "HSE06": 2.67, "DD-PBE0": 3.49, "HISS": 3.61, "HSE06, relaxed": 2.73}, {"member": "cooled at 270 K/ps", "note": "Over 8 of 8 sites, with a standard error of about 0.20.", "r²SCAN": 2.36, "HSE06": 2.59, "DD-PBE0": 3.44, "HISS": 3.54, "HSE06, relaxed": 2.66}], "agreement": {"margin": 0.28, "all methods": {"on_each_member's_sign": {"agree": 3, "disagree": 0}, "on_each_pair's_order": {"agree": 0, "disagree": 0, "too_close_to_tell": 3}}, "HSE06 against r²SCAN": {"on_each_member's_sign": {"agree": 3, "disagree": 0}, "on_each_pair's_order": {"agree": 0, "disagree": 0, "too_close_to_tell": 3}, "mean_difference": 0.237, "mean_absolute_difference_as_percent_of_the_mean_size": 9.6, "mean_absolute_difference_in_changes_between_members_as_percent_of_their_mean_size": null}, "DD-PBE0 against r²SCAN": {"on_each_member's_sign": {"agree": 3, "disagree": 0}, "on_each_pair's_order": {"agree": 0, "disagree": 0, "too_close_to_tell": 3}, "mean_difference": 1.07, "mean_absolute_difference_as_percent_of_the_mean_size": 43.1, "mean_absolute_difference_in_changes_between_members_as_percent_of_their_mean_size": null}, "HISS against r²SCAN": {"on_each_member's_sign": {"agree": 3, "disagree": 0}, "on_each_pair's_order": {"agree": 0, "disagree": 0, "too_close_to_tell": 3}, "mean_difference": 1.2, "mean_absolute_difference_as_percent_of_the_mean_size": 48.5, "mean_absolute_difference_in_changes_between_members_as_percent_of_their_mean_size": null}, "HSE06, relaxed against r²SCAN": {"on_each_member's_sign": {"agree": 3, "disagree": 0}, "on_each_pair's_order": {"agree": 0, "disagree": 0, "too_close_to_tell": 3}, "mean_difference": 0.303, "mean_absolute_difference_as_percent_of_the_mean_size": 12.3, "mean_absolute_difference_in_changes_between_members_as_percent_of_their_mean_size": null}}}, {"quantity": "the mean over sites of the formation energy at charge 0, in eV", "methods_and_checks": ["Plane-wave PAW DFT, in periodic amorphous cells of about 72 metal atoms that a learned potential quenched and r²SCAN relaxed. r²SCAN found the structures, and the hybrids are single points there. DD-PBE0 has 1/ε∞ of exact exchange, and HISS is a double range-separated hybrid. \"HSE06, relaxed\" is no single point, but has each structure converged again in HSE06. At each charge DFT relaxed starting structures about the site, and for a full shell that stayed there a learned potential proposed more. The lowest form at the site was taken, which needn't be the lowest in the cell. Where hops were searched, it then settled, step by step, into any lower minimum that it reaches with its electrons kept, either over less than 0.2 eV or, if that minimum is no hop away, by a way no higher than its lowest hop. Values are for the settled form unless they say otherwise. At charge 0 only forms with both H on metals were searched, and others may lie lower. At +2, which was searched less widely, the pair is H₂, or one H on metal with a hydroxyl near it. A formation energy has the Fermi level at the conduction edge, counts O from ½O₂ and H from ½H₂ at rest, and has Kumagai and Oba's correction for a charge's images. A level (q/q′) is the Fermi level at which those charges tie. Levels are counted from the same method's conduction edge in the perfect cell, with its atoms at rest, so a negative one is in the gap and a positive one in the band. A site that has no such form, as one that traps nothing, has no value. Two sites of a cell that give the same values, as where they lead to one form, count once. The methods share their sites, so they can agree on a difference that is only the sites' scatter, and the margin is only about one standard error of a difference. From each method's conduction edge, 29 levels lay on average 0.57 eV higher in r²SCAN than in the RPA with G₀W₀'s edge, and 0.40 higher in HSE06 (19 and 14% of G₀W₀'s gap). DD-PBE0's and HISS's differed from the RPA's by 2 and 5% of it (root mean squares), though their gaps are 17% wider. In a larger sample r²SCAN's offset from the RPA was about 60% greater in Ga₂O₃ than in In-rich films, and HSE06's 35% (from seven and eight levels), so both probably understate a fall in levels with Ga. Shallow forms may ionise in a larger cell, and are commonest in films with little Ga. We found no measured thermodynamic level or formation energy of this defect in an amorphous film, so those and their trends with composition are unchecked. HSE06's gap of amorphous InGaZnO₄ is 21% under measured ones, and DD-PBE0's and HISS's are 8 to 9% over."], "members": [{"member": "cooled at 3 K/ps", "note": "Over 8 of 8 sites, with a standard error of about 0.17.", "r²SCAN": 4.05, "HSE06": 3.91, "DD-PBE0": 3.92, "HISS": 4.09, "HSE06, relaxed": 3.9}, {"member": "cooled at 10 K/ps", "note": "Over 15 of 16 sites, with a standard error of about 0.12.", "r²SCAN": 3.93, "HSE06": 3.81, "DD-PBE0": 3.82, "HISS": 4.03, "HSE06, relaxed": 3.81}, {"member": "cooled at 270 K/ps", "note": "Over 8 of 8 sites, with a standard error of about 0.26.", "r²SCAN": 3.74, "HSE06": 3.63, "DD-PBE0": 3.64, "HISS": 3.84, "HSE06, relaxed": 3.62}], "agreement": {"margin": 0.37, "all methods": {"on_each_member's_sign": {"agree": 3, "disagree": 0}, "on_each_pair's_order": {"agree": 0, "disagree": 0, "too_close_to_tell": 3}}, "HSE06 against r²SCAN": {"on_each_member's_sign": {"agree": 3, "disagree": 0}, "on_each_pair's_order": {"agree": 0, "disagree": 0, "too_close_to_tell": 3}, "mean_difference": -0.123, "mean_absolute_difference_as_percent_of_the_mean_size": 3.2, "mean_absolute_difference_in_changes_between_members_as_percent_of_their_mean_size": null}, "DD-PBE0 against r²SCAN": {"on_each_member's_sign": {"agree": 3, "disagree": 0}, "on_each_pair's_order": {"agree": 0, "disagree": 0, "too_close_to_tell": 3}, "mean_difference": -0.113, "mean_absolute_difference_as_percent_of_the_mean_size": 2.9, "mean_absolute_difference_in_changes_between_members_as_percent_of_their_mean_size": null}, "HISS against r²SCAN": {"on_each_member's_sign": {"agree": 3, "disagree": 0}, "on_each_pair's_order": {"agree": 0, "disagree": 0, "too_close_to_tell": 3}, "mean_difference": 0.08, "mean_absolute_difference_as_percent_of_the_mean_size": 2.0, "mean_absolute_difference_in_changes_between_members_as_percent_of_their_mean_size": null}, "HSE06, relaxed against r²SCAN": {"on_each_member's_sign": {"agree": 3, "disagree": 0}, "on_each_pair's_order": {"agree": 0, "disagree": 0, "too_close_to_tell": 3}, "mean_difference": -0.13, "mean_absolute_difference_as_percent_of_the_mean_size": 3.3, "mean_absolute_difference_in_changes_between_members_as_percent_of_their_mean_size": null}}}, {"quantity": "the mean over sites of the energy of filling the same site's vacancy from H₂, from charge 0 to 0, for each H and with electrons at the conduction edge, in eV", "methods_and_checks": ["Plane-wave PAW DFT, in periodic amorphous cells of about 72 metal atoms that a learned potential quenched and r²SCAN relaxed. r²SCAN found the structures, and the hybrids are single points there. DD-PBE0 has 1/ε∞ of exact exchange, and HISS is a double range-separated hybrid. \"HSE06, relaxed\" is no single point, but has each structure converged again in HSE06. At each charge DFT relaxed starting structures about the site, and for a full shell that stayed there a learned potential proposed more. The lowest form at the site was taken, which needn't be the lowest in the cell. Where hops were searched, it then settled, step by step, into any lower minimum that it reaches with its electrons kept, either over less than 0.2 eV or, if that minimum is no hop away, by a way no higher than its lowest hop. Values are for the settled form unless they say otherwise. At charge 0 only forms with both H on metals were searched, and others may lie lower. At +2, which was searched less widely, the pair is H₂, or one H on metal with a hydroxyl near it. A formation energy has the Fermi level at the conduction edge, counts O from ½O₂ and H from ½H₂ at rest, and has Kumagai and Oba's correction for a charge's images. A level (q/q′) is the Fermi level at which those charges tie. Levels are counted from the same method's conduction edge in the perfect cell, with its atoms at rest, so a negative one is in the gap and a positive one in the band. A site that has no such form, as one that traps nothing, has no value. Two sites of a cell that give the same values, as where they lead to one form, count once. The methods share their sites, so they can agree on a difference that is only the sites' scatter, and the margin is only about one standard error of a difference. From each method's conduction edge, 29 levels lay on average 0.57 eV higher in r²SCAN than in the RPA with G₀W₀'s edge, and 0.40 higher in HSE06 (19 and 14% of G₀W₀'s gap). DD-PBE0's and HISS's differed from the RPA's by 2 and 5% of it (root mean squares), though their gaps are 17% wider. In a larger sample r²SCAN's offset from the RPA was about 60% greater in Ga₂O₃ than in In-rich films, and HSE06's 35% (from seven and eight levels), so both probably understate a fall in levels with Ga. Shallow forms may ionise in a larger cell, and are commonest in films with little Ga. We found no measured thermodynamic level or formation energy of this defect in an amorphous film, so those and their trends with composition are unchecked. HSE06's gap of amorphous InGaZnO₄ is 21% under measured ones, and DD-PBE0's and HISS's are 8 to 9% over."], "members": [{"member": "cooled at 3 K/ps", "note": "Over 8 of 8 sites, with a standard error of about 0.09.", "r²SCAN": 0.2, "HSE06": 0.22, "DD-PBE0": 0.19, "HISS": 0.09, "HSE06, relaxed": 0.21}, {"member": "cooled at 10 K/ps", "note": "Over 14 of 16 sites, with a standard error of about 0.05.", "r²SCAN": 0.14, "HSE06": 0.18, "DD-PBE0": 0.16, "HISS": 0.07, "HSE06, relaxed": 0.18}, {"member": "cooled at 270 K/ps", "note": "Over 6 of 8 sites, with a standard error of about 0.10.", "r²SCAN": 0.12, "HSE06": 0.16, "DD-PBE0": 0.13, "HISS": 0.04, "HSE06, relaxed": 0.17}], "agreement": {"margin": 0.14, "all methods": {"on_each_member's_sign": {"agree": 0, "disagree": 0, "too_close_to_tell": 3}, "on_each_pair's_order": {"agree": 0, "disagree": 0, "too_close_to_tell": 3}}, "HSE06 against r²SCAN": {"on_each_member's_sign": {"agree": 1, "disagree": 0, "too_close_to_tell": 2}, "on_each_pair's_order": {"agree": 0, "disagree": 0, "too_close_to_tell": 3}, "mean_difference": 0.0333, "mean_absolute_difference_as_percent_of_the_mean_size": 21.7, "mean_absolute_difference_in_changes_between_members_as_percent_of_their_mean_size": null}, "DD-PBE0 against r²SCAN": {"on_each_member's_sign": {"agree": 1, "disagree": 0, "too_close_to_tell": 2}, "on_each_pair's_order": {"agree": 0, "disagree": 0, "too_close_to_tell": 3}, "mean_difference": 0.00667, "mean_absolute_difference_as_percent_of_the_mean_size": 8.7, "mean_absolute_difference_in_changes_between_members_as_percent_of_their_mean_size": null}, "HISS against r²SCAN": {"on_each_member's_sign": {"agree": 0, "disagree": 0, "too_close_to_tell": 3}, "on_each_pair's_order": {"agree": 0, "disagree": 0, "too_close_to_tell": 3}, "mean_difference": -0.0867, "mean_absolute_difference_as_percent_of_the_mean_size": 56.5, "mean_absolute_difference_in_changes_between_members_as_percent_of_their_mean_size": null}, "HSE06, relaxed against r²SCAN": {"on_each_member's_sign": {"agree": 1, "disagree": 0, "too_close_to_tell": 2}, "on_each_pair's_order": {"agree": 0, "disagree": 0, "too_close_to_tell": 3}, "mean_difference": 0.0333, "mean_absolute_difference_as_percent_of_the_mean_size": 21.7, "mean_absolute_difference_in_changes_between_members_as_percent_of_their_mean_size": null}}}, {"quantity": "the mean over sites of the energy of filling the same site's vacancy from H₂, from charge +2 to 0, for each H and with electrons at the conduction edge, in eV", "methods_and_checks": ["Plane-wave PAW DFT, in periodic amorphous cells of about 72 metal atoms that a learned potential quenched and r²SCAN relaxed. r²SCAN found the structures, and the hybrids are single points there. DD-PBE0 has 1/ε∞ of exact exchange, and HISS is a double range-separated hybrid. \"HSE06, relaxed\" is no single point, but has each structure converged again in HSE06. At each charge DFT relaxed starting structures about the site, and for a full shell that stayed there a learned potential proposed more. The lowest form at the site was taken, which needn't be the lowest in the cell. Where hops were searched, it then settled, step by step, into any lower minimum that it reaches with its electrons kept, either over less than 0.2 eV or, if that minimum is no hop away, by a way no higher than its lowest hop. Values are for the settled form unless they say otherwise. At charge 0 only forms with both H on metals were searched, and others may lie lower. At +2, which was searched less widely, the pair is H₂, or one H on metal with a hydroxyl near it. A formation energy has the Fermi level at the conduction edge, counts O from ½O₂ and H from ½H₂ at rest, and has Kumagai and Oba's correction for a charge's images. A level (q/q′) is the Fermi level at which those charges tie. Levels are counted from the same method's conduction edge in the perfect cell, with its atoms at rest, so a negative one is in the gap and a positive one in the band. A site that has no such form, as one that traps nothing, has no value. Two sites of a cell that give the same values, as where they lead to one form, count once. The methods share their sites, so they can agree on a difference that is only the sites' scatter, and the margin is only about one standard error of a difference. From each method's conduction edge, 29 levels lay on average 0.57 eV higher in r²SCAN than in the RPA with G₀W₀'s edge, and 0.40 higher in HSE06 (19 and 14% of G₀W₀'s gap). DD-PBE0's and HISS's differed from the RPA's by 2 and 5% of it (root mean squares), though their gaps are 17% wider. In a larger sample r²SCAN's offset from the RPA was about 60% greater in Ga₂O₃ than in In-rich films, and HSE06's 35% (from seven and eight levels), so both probably understate a fall in levels with Ga. Shallow forms may ionise in a larger cell, and are commonest in films with little Ga. We found no measured thermodynamic level or formation energy of this defect in an amorphous film, so those and their trends with composition are unchecked. HSE06's gap of amorphous InGaZnO₄ is 21% under measured ones, and DD-PBE0's and HISS's are 8 to 9% over."], "members": [{"member": "cooled at 3 K/ps", "note": "Over 7 of 8 sites, with a standard error of about 0.16.", "r²SCAN": 0.37, "HSE06": 0.19, "DD-PBE0": -0.23, "HISS": -0.27, "HSE06, relaxed": 0.15}, {"member": "cooled at 10 K/ps", "note": "Over 14 of 16 sites, with a standard error of about 0.06.", "r²SCAN": 0.24, "HSE06": 0.07, "DD-PBE0": -0.35, "HISS": -0.36, "HSE06, relaxed": 0.04}, {"member": "cooled at 270 K/ps", "note": "Over 6 of 8 sites, with a standard error of about 0.18.", "r²SCAN": 0.3, "HSE06": 0.11, "DD-PBE0": -0.32, "HISS": -0.32, "HSE06, relaxed": 0.1}], "agreement": {"margin": 0.25, "all methods": {"on_each_member's_sign": {"agree": 0, "disagree": 2, "too_close_to_tell": 1}, "on_each_pair's_order": {"agree": 0, "disagree": 0, "too_close_to_tell": 3}}, "HSE06 against r²SCAN": {"on_each_member's_sign": {"agree": 0, "disagree": 0, "too_close_to_tell": 3}, "on_each_pair's_order": {"agree": 0, "disagree": 0, "too_close_to_tell": 3}, "mean_difference": -0.18, "mean_absolute_difference_as_percent_of_the_mean_size": 59.3, "mean_absolute_difference_in_changes_between_members_as_percent_of_their_mean_size": null}, "DD-PBE0 against r²SCAN": {"on_each_member's_sign": {"agree": 0, "disagree": 1, "too_close_to_tell": 2}, "on_each_pair's_order": {"agree": 0, "disagree": 0, "too_close_to_tell": 3}, "mean_difference": -0.603, "mean_absolute_difference_as_percent_of_the_mean_size": 198.9, "mean_absolute_difference_in_changes_between_members_as_percent_of_their_mean_size": null}, "HISS against r²SCAN": {"on_each_member's_sign": {"agree": 0, "disagree": 2, "too_close_to_tell": 1}, "on_each_pair's_order": {"agree": 0, "disagree": 0, "too_close_to_tell": 3}, "mean_difference": -0.62, "mean_absolute_difference_as_percent_of_the_mean_size": 204.4, "mean_absolute_difference_in_changes_between_members_as_percent_of_their_mean_size": null}, "HSE06, relaxed against r²SCAN": {"on_each_member's_sign": {"agree": 0, "disagree": 0, "too_close_to_tell": 3}, "on_each_pair's_order": {"agree": 0, "disagree": 0, "too_close_to_tell": 3}, "mean_difference": -0.207, "mean_absolute_difference_as_percent_of_the_mean_size": 68.1, "mean_absolute_difference_in_changes_between_members_as_percent_of_their_mean_size": null}}}, {"quantity": "the mean over sites of the barrier of the lowest hop found at charge 0 (H moves among the metals), in eV", "methods_and_checks": ["Plane-wave PAW DFT, in periodic amorphous cells of about 72 metal atoms that a learned potential quenched and r²SCAN relaxed. r²SCAN found the structures, and the hybrids are single points there. DD-PBE0 has 1/ε∞ of exact exchange, and HISS is a double range-separated hybrid. \"HSE06, relaxed\" is no single point, but has each structure converged again in HSE06. At each charge DFT relaxed starting structures about the site, and for a full shell that stayed there a learned potential proposed more. The lowest form at the site was taken, which needn't be the lowest in the cell. Where hops were searched, it then settled, step by step, into any lower minimum that it reaches with its electrons kept, either over less than 0.2 eV or, if that minimum is no hop away, by a way no higher than its lowest hop. Values are for the settled form unless they say otherwise. At charge 0 only forms with both H on metals were searched, and others may lie lower. At +2, which was searched less widely, the pair is H₂, or one H on metal with a hydroxyl near it. A hop moves an O or H by over 1.5 Å to another site, or changes what an H is bonded to. It keeps any trapped electrons at every minimum and saddle on its way, and in r²SCAN has a barrier back of at least 0.15 eV. Its barrier is r²SCAN's highest saddle over the start, with no zero-point energy or correction for images. Where it has several, those within 0.1 eV of that one were tested too, and some lower ones, as where its prefactor is large. Its rate adds the waiting time over any of them that lengthens the wait by a quarter or more in some method. An untested one may still be the slowest. A rate is along that one way, and counts no time in any minimum but the start. A hop's end may fall further. A single hop may be undone, so these aren't the activation energies of diffusion. A hop is a site's lowest of its sort in r²SCAN, even where the defect would sooner ionise. A site has no value where none of that sort was converged, and may have none where its search suggests a lower one, so those that have one needn't be typical. Nor has it one in a method in which the hop is shallow, with a filled level at its start or a counted saddle over the conduction edge or within 0.3 eV of it. Two sites of a cell that give the same values, as where they lead to one form, count once. The methods share their sites, so they can agree on a difference that is only the sites' scatter, and the margin is only about one standard error of a difference. Against the RPA at the same structures, 36 barriers of defects with H were on average 12% lower in r²SCAN, and 7 to 8% in HSE06 and DD-PBE0, while HISS's scattered by 12%. For 24 of bare vacancies, the root mean square difference was 5% in HSE06 and DD-PBE0, 10% in r²SCAN and 14% in HISS. Converged again in cells eight times as large, in r²SCAN at the lower cutoff, 61 barriers moved by 0.10 eV (root mean square; 12% of their mean), and most where the defect rearranges the film widely. Nine more had saddles whose filled level lay over r²SCAN's conduction edge or within 0.3 eV of it, and at least four of those ionised. Even with their electrons kept at the defect, the nine fell by 25% on average (17% in HSE06 at those structures), and two by over 75%. We found no measured barrier or rate that is known to be this defect's, so these values are unchecked. Models of films' anneals and transistors' drift that were built on like calculations have missed their tests against measurements."], "members": [{"member": "cooled at 3 K/ps", "note": "Over 7 of 8 sites, with a standard error of about 0.13. In r²SCAN the defect would probably ionise first at 2 of them.", "r²SCAN": 0.67, "HSE06": 0.73, "DD-PBE0": 0.75, "HISS": 0.87, "HSE06, relaxed": 0.74}, {"member": "cooled at 10 K/ps", "note": "Over 13 of 16 sites, with a standard error of about 0.13.", "r²SCAN": 0.76, "HSE06": 0.77, "DD-PBE0": 0.78, "HISS": 0.83, "HSE06, relaxed": 0.77}, {"member": "cooled at 270 K/ps", "note": "Over 8 of 8 sites, with a standard error of about 0.08. In r²SCAN the defect would probably ionise first at 1 of them.", "r²SCAN": 0.7, "HSE06": 0.72, "DD-PBE0": 0.73, "HISS": 0.77, "HSE06, relaxed": 0.72}], "agreement": {"margin": 0.19, "all methods": {"on_each_member's_sign": {"agree": 3, "disagree": 0}, "on_each_pair's_order": {"agree": 0, "disagree": 0, "too_close_to_tell": 3}}, "HSE06 against r²SCAN": {"on_each_member's_sign": {"agree": 3, "disagree": 0}, "on_each_pair's_order": {"agree": 0, "disagree": 0, "too_close_to_tell": 3}, "mean_difference": 0.03, "mean_absolute_difference_as_percent_of_the_mean_size": 4.2, "mean_absolute_difference_in_changes_between_members_as_percent_of_their_mean_size": null}, "DD-PBE0 against r²SCAN": {"on_each_member's_sign": {"agree": 3, "disagree": 0}, "on_each_pair's_order": {"agree": 0, "disagree": 0, "too_close_to_tell": 3}, "mean_difference": 0.0433, "mean_absolute_difference_as_percent_of_the_mean_size": 6.1, "mean_absolute_difference_in_changes_between_members_as_percent_of_their_mean_size": null}, "HISS against r²SCAN": {"on_each_member's_sign": {"agree": 3, "disagree": 0}, "on_each_pair's_order": {"agree": 0, "disagree": 0, "too_close_to_tell": 3}, "mean_difference": 0.113, "mean_absolute_difference_as_percent_of_the_mean_size": 16.0, "mean_absolute_difference_in_changes_between_members_as_percent_of_their_mean_size": null}, "HSE06, relaxed against r²SCAN": {"on_each_member's_sign": {"agree": 3, "disagree": 0}, "on_each_pair's_order": {"agree": 0, "disagree": 0, "too_close_to_tell": 3}, "mean_difference": 0.0333, "mean_absolute_difference_as_percent_of_the_mean_size": 4.7, "mean_absolute_difference_in_changes_between_members_as_percent_of_their_mean_size": null}}}, {"quantity": "the mean over sites of log10 of the rate per second of the lowest hop found at charge 0 (H moves among the metals), at 400 °C", "methods_and_checks": ["Plane-wave PAW DFT, in periodic amorphous cells of about 72 metal atoms that a learned potential quenched and r²SCAN relaxed. r²SCAN found the structures, and the hybrids are single points there. DD-PBE0 has 1/ε∞ of exact exchange, and HISS is a double range-separated hybrid. \"HSE06, relaxed\" is no single point, but has each structure converged again in HSE06. At each charge DFT relaxed starting structures about the site, and for a full shell that stayed there a learned potential proposed more. The lowest form at the site was taken, which needn't be the lowest in the cell. Where hops were searched, it then settled, step by step, into any lower minimum that it reaches with its electrons kept, either over less than 0.2 eV or, if that minimum is no hop away, by a way no higher than its lowest hop. Values are for the settled form unless they say otherwise. At charge 0 only forms with both H on metals were searched, and others may lie lower. At +2, which was searched less widely, the pair is H₂, or one H on metal with a hydroxyl near it. A hop moves an O or H by over 1.5 Å to another site, or changes what an H is bonded to. It keeps any trapped electrons at every minimum and saddle on its way, and in r²SCAN has a barrier back of at least 0.15 eV. Its barrier is r²SCAN's highest saddle over the start, with no zero-point energy or correction for images. Where it has several, those within 0.1 eV of that one were tested too, and some lower ones, as where its prefactor is large. Its rate adds the waiting time over any of them that lengthens the wait by a quarter or more in some method. An untested one may still be the slowest. A rate is along that one way, and counts no time in any minimum but the start. A hop's end may fall further. A single hop may be undone, so these aren't the activation energies of diffusion. A hop is a site's lowest of its sort in r²SCAN, even where the defect would sooner ionise. A site has no value where none of that sort was converged, and may have none where its search suggests a lower one, so those that have one needn't be typical. Nor has it one in a method in which the hop is shallow, with a filled level at its start or a counted saddle over the conduction edge or within 0.3 eV of it. Rates are from harmonic transition-state theory with quantum modes and no thermal expansion, times Skodje and Truhlar's tunnelling factor for a parabolic barrier. A prefactor is one saddle's rate divided by exp(−barrier/kT), so it includes the zero-point energy, which the barrier leaves out. Every method's rate has r²SCAN's prefactor, in which any other mode within 15 cm⁻¹ of zero counts as 15. Two sites of a cell that give the same values, as where they lead to one form, count once. The methods share their sites, so they can agree on a difference that is only the sites' scatter, and the margin is only about one standard error of a difference. Against the RPA at the same structures, 36 barriers of defects with H were on average 12% lower in r²SCAN, and 7 to 8% in HSE06 and DD-PBE0, while HISS's scattered by 12%. For 24 of bare vacancies, the root mean square difference was 5% in HSE06 and DD-PBE0, 10% in r²SCAN and 14% in HISS. Converged again in cells eight times as large, in r²SCAN at the lower cutoff, 61 barriers moved by 0.10 eV (root mean square; 12% of their mean), and most where the defect rearranges the film widely. Nine more had saddles whose filled level lay over r²SCAN's conduction edge or within 0.3 eV of it, and at least four of those ionised. Even with their electrons kept at the defect, the nine fell by 25% on average (17% in HSE06 at those structures), and two by over 75%. We found no measured barrier or rate that is known to be this defect's, so these values are unchecked. Models of films' anneals and transistors' drift that were built on like calculations have missed their tests against measurements."], "members": [{"member": "cooled at 3 K/ps", "note": "Over 7 of 8 sites, with a standard error of about 0.99. In r²SCAN the defect would probably ionise first at 2 of them.", "r²SCAN": 8.5, "HSE06": 8.0, "DD-PBE0": 7.9, "HISS": 7.0, "HSE06, relaxed": 7.9}, {"member": "cooled at 10 K/ps", "note": "Over 13 of 16 sites, with a standard error of about 0.91.", "r²SCAN": 7.6, "HSE06": 7.5, "DD-PBE0": 7.4, "HISS": 7.0, "HSE06, relaxed": 7.5}, {"member": "cooled at 270 K/ps", "note": "Over 8 of 8 sites, with a standard error of about 0.72. In r²SCAN the defect would probably ionise first at 1 of them.", "r²SCAN": 7.8, "HSE06": 7.6, "DD-PBE0": 7.5, "HISS": 7.1, "HSE06, relaxed": 7.6}], "agreement": {"margin": 1.4, "all methods": {"on_each_member's_sign": {"agree": 3, "disagree": 0}, "on_each_pair's_order": {"agree": 0, "disagree": 0, "too_close_to_tell": 3}}, "HSE06 against r²SCAN": {"on_each_member's_sign": {"agree": 3, "disagree": 0}, "on_each_pair's_order": {"agree": 0, "disagree": 0, "too_close_to_tell": 3}, "mean_difference": -0.267, "mean_absolute_difference_as_percent_of_the_mean_size": 3.3, "mean_absolute_difference_in_changes_between_members_as_percent_of_their_mean_size": null}, "DD-PBE0 against r²SCAN": {"on_each_member's_sign": {"agree": 3, "disagree": 0}, "on_each_pair's_order": {"agree": 0, "disagree": 0, "too_close_to_tell": 3}, "mean_difference": -0.367, "mean_absolute_difference_as_percent_of_the_mean_size": 4.6, "mean_absolute_difference_in_changes_between_members_as_percent_of_their_mean_size": null}, "HISS against r²SCAN": {"on_each_member's_sign": {"agree": 3, "disagree": 0}, "on_each_pair's_order": {"agree": 0, "disagree": 0, "too_close_to_tell": 3}, "mean_difference": -0.933, "mean_absolute_difference_as_percent_of_the_mean_size": 11.7, "mean_absolute_difference_in_changes_between_members_as_percent_of_their_mean_size": null}, "HSE06, relaxed against r²SCAN": {"on_each_member's_sign": {"agree": 3, "disagree": 0}, "on_each_pair's_order": {"agree": 0, "disagree": 0, "too_close_to_tell": 3}, "mean_difference": -0.3, "mean_absolute_difference_as_percent_of_the_mean_size": 3.8, "mean_absolute_difference_in_changes_between_members_as_percent_of_their_mean_size": null}}}, {"quantity": "the mean over sites of the barrier of the lowest hop found at charge 0 (from two H on metals to one H on metal and a hydroxyl), in eV", "methods_and_checks": ["Plane-wave PAW DFT, in periodic amorphous cells of about 72 metal atoms that a learned potential quenched and r²SCAN relaxed. r²SCAN found the structures, and the hybrids are single points there. DD-PBE0 has 1/ε∞ of exact exchange, and HISS is a double range-separated hybrid. \"HSE06, relaxed\" is no single point, but has each structure converged again in HSE06. At each charge DFT relaxed starting structures about the site, and for a full shell that stayed there a learned potential proposed more. The lowest form at the site was taken, which needn't be the lowest in the cell. Where hops were searched, it then settled, step by step, into any lower minimum that it reaches with its electrons kept, either over less than 0.2 eV or, if that minimum is no hop away, by a way no higher than its lowest hop. Values are for the settled form unless they say otherwise. At charge 0 only forms with both H on metals were searched, and others may lie lower. At +2, which was searched less widely, the pair is H₂, or one H on metal with a hydroxyl near it. A hop moves an O or H by over 1.5 Å to another site, or changes what an H is bonded to. It keeps any trapped electrons at every minimum and saddle on its way, and in r²SCAN has a barrier back of at least 0.15 eV. Its barrier is r²SCAN's highest saddle over the start, with no zero-point energy or correction for images. Where it has several, those within 0.1 eV of that one were tested too, and some lower ones, as where its prefactor is large. Its rate adds the waiting time over any of them that lengthens the wait by a quarter or more in some method. An untested one may still be the slowest. A rate is along that one way, and counts no time in any minimum but the start. A hop's end may fall further. A single hop may be undone, so these aren't the activation energies of diffusion. A hop is a site's lowest of its sort in r²SCAN, even where the defect would sooner ionise. A site has no value where none of that sort was converged, and may have none where its search suggests a lower one, so those that have one needn't be typical. Nor has it one in a method in which the hop is shallow, with a filled level at its start or a counted saddle over the conduction edge or within 0.3 eV of it. Two sites of a cell that give the same values, as where they lead to one form, count once. The methods share their sites, so they can agree on a difference that is only the sites' scatter, and the margin is only about one standard error of a difference. Against the RPA at the same structures, 36 barriers of defects with H were on average 12% lower in r²SCAN, and 7 to 8% in HSE06 and DD-PBE0, while HISS's scattered by 12%. For 24 of bare vacancies, the root mean square difference was 5% in HSE06 and DD-PBE0, 10% in r²SCAN and 14% in HISS. Converged again in cells eight times as large, in r²SCAN at the lower cutoff, 61 barriers moved by 0.10 eV (root mean square; 12% of their mean), and most where the defect rearranges the film widely. Nine more had saddles whose filled level lay over r²SCAN's conduction edge or within 0.3 eV of it, and at least four of those ionised. Even with their electrons kept at the defect, the nine fell by 25% on average (17% in HSE06 at those structures), and two by over 75%. We found no measured barrier or rate that is known to be this defect's, so these values are unchecked. Models of films' anneals and transistors' drift that were built on like calculations have missed their tests against measurements."], "members": [{"member": "cooled at 3 K/ps", "note": "Over 5 of 8 sites, with a standard error of about 0.21. In r²SCAN the defect would probably ionise first at 1 of them.", "r²SCAN": 1.24, "HSE06": 1.29, "DD-PBE0": 1.33, "HISS": 1.48, "HSE06, relaxed": 1.29}, {"member": "cooled at 10 K/ps", "note": "Over 11 of 16 sites, with a standard error of about 0.10.", "r²SCAN": 1.23, "HSE06": 1.3, "DD-PBE0": 1.34, "HISS": 1.54, "HSE06, relaxed": 1.3}, {"member": "cooled at 270 K/ps", "note": "Over 8 of 8 sites, with a standard error of about 0.13. In r²SCAN the defect would probably ionise first at 1 of them.", "r²SCAN": 1.24, "HSE06": 1.29, "DD-PBE0": 1.34, "HISS": 1.55, "HSE06, relaxed": 1.29}], "agreement": {"margin": 0.3, "all methods": {"on_each_member's_sign": {"agree": 3, "disagree": 0}, "on_each_pair's_order": {"agree": 0, "disagree": 0, "too_close_to_tell": 3}}, "HSE06 against r²SCAN": {"on_each_member's_sign": {"agree": 3, "disagree": 0}, "on_each_pair's_order": {"agree": 0, "disagree": 0, "too_close_to_tell": 3}, "mean_difference": 0.0567, "mean_absolute_difference_as_percent_of_the_mean_size": 4.6, "mean_absolute_difference_in_changes_between_members_as_percent_of_their_mean_size": null}, "DD-PBE0 against r²SCAN": {"on_each_member's_sign": {"agree": 3, "disagree": 0}, "on_each_pair's_order": {"agree": 0, "disagree": 0, "too_close_to_tell": 3}, "mean_difference": 0.1, "mean_absolute_difference_as_percent_of_the_mean_size": 8.1, "mean_absolute_difference_in_changes_between_members_as_percent_of_their_mean_size": null}, "HISS against r²SCAN": {"on_each_member's_sign": {"agree": 3, "disagree": 0}, "on_each_pair's_order": {"agree": 0, "disagree": 0, "too_close_to_tell": 3}, "mean_difference": 0.287, "mean_absolute_difference_as_percent_of_the_mean_size": 23.2, "mean_absolute_difference_in_changes_between_members_as_percent_of_their_mean_size": null}, "HSE06, relaxed against r²SCAN": {"on_each_member's_sign": {"agree": 3, "disagree": 0}, "on_each_pair's_order": {"agree": 0, "disagree": 0, "too_close_to_tell": 3}, "mean_difference": 0.0567, "mean_absolute_difference_as_percent_of_the_mean_size": 4.6, "mean_absolute_difference_in_changes_between_members_as_percent_of_their_mean_size": null}}}, {"quantity": "the mean over sites of log10 of the rate per second of the lowest hop found at charge 0 (from two H on metals to one H on metal and a hydroxyl), at 400 °C", "methods_and_checks": ["Plane-wave PAW DFT, in periodic amorphous cells of about 72 metal atoms that a learned potential quenched and r²SCAN relaxed. r²SCAN found the structures, and the hybrids are single points there. DD-PBE0 has 1/ε∞ of exact exchange, and HISS is a double range-separated hybrid. \"HSE06, relaxed\" is no single point, but has each structure converged again in HSE06. At each charge DFT relaxed starting structures about the site, and for a full shell that stayed there a learned potential proposed more. The lowest form at the site was taken, which needn't be the lowest in the cell. Where hops were searched, it then settled, step by step, into any lower minimum that it reaches with its electrons kept, either over less than 0.2 eV or, if that minimum is no hop away, by a way no higher than its lowest hop. Values are for the settled form unless they say otherwise. At charge 0 only forms with both H on metals were searched, and others may lie lower. At +2, which was searched less widely, the pair is H₂, or one H on metal with a hydroxyl near it. A hop moves an O or H by over 1.5 Å to another site, or changes what an H is bonded to. It keeps any trapped electrons at every minimum and saddle on its way, and in r²SCAN has a barrier back of at least 0.15 eV. Its barrier is r²SCAN's highest saddle over the start, with no zero-point energy or correction for images. Where it has several, those within 0.1 eV of that one were tested too, and some lower ones, as where its prefactor is large. Its rate adds the waiting time over any of them that lengthens the wait by a quarter or more in some method. An untested one may still be the slowest. A rate is along that one way, and counts no time in any minimum but the start. A hop's end may fall further. A single hop may be undone, so these aren't the activation energies of diffusion. A hop is a site's lowest of its sort in r²SCAN, even where the defect would sooner ionise. A site has no value where none of that sort was converged, and may have none where its search suggests a lower one, so those that have one needn't be typical. Nor has it one in a method in which the hop is shallow, with a filled level at its start or a counted saddle over the conduction edge or within 0.3 eV of it. Rates are from harmonic transition-state theory with quantum modes and no thermal expansion, times Skodje and Truhlar's tunnelling factor for a parabolic barrier. A prefactor is one saddle's rate divided by exp(−barrier/kT), so it includes the zero-point energy, which the barrier leaves out. Every method's rate has r²SCAN's prefactor, in which any other mode within 15 cm⁻¹ of zero counts as 15. Two sites of a cell that give the same values, as where they lead to one form, count once. The methods share their sites, so they can agree on a difference that is only the sites' scatter, and the margin is only about one standard error of a difference. Against the RPA at the same structures, 36 barriers of defects with H were on average 12% lower in r²SCAN, and 7 to 8% in HSE06 and DD-PBE0, while HISS's scattered by 12%. For 24 of bare vacancies, the root mean square difference was 5% in HSE06 and DD-PBE0, 10% in r²SCAN and 14% in HISS. Converged again in cells eight times as large, in r²SCAN at the lower cutoff, 61 barriers moved by 0.10 eV (root mean square; 12% of their mean), and most where the defect rearranges the film widely. Nine more had saddles whose filled level lay over r²SCAN's conduction edge or within 0.3 eV of it, and at least four of those ionised. Even with their electrons kept at the defect, the nine fell by 25% on average (17% in HSE06 at those structures), and two by over 75%. We found no measured barrier or rate that is known to be this defect's, so these values are unchecked. Models of films' anneals and transistors' drift that were built on like calculations have missed their tests against measurements."], "members": [{"member": "cooled at 3 K/ps", "note": "Over 4 of 8 sites, with a standard error of about 1.93. In r²SCAN the defect would probably ionise first at 1 of them.", "r²SCAN": 4.4, "HSE06": 4.0, "DD-PBE0": 3.8, "HISS": 2.6, "HSE06, relaxed": 4.0}, {"member": "cooled at 10 K/ps", "note": "Over 11 of 16 sites, with a standard error of about 0.65.", "r²SCAN": 5.0, "HSE06": 4.5, "DD-PBE0": 4.2, "HISS": 2.7, "HSE06, relaxed": 4.5}, {"member": "cooled at 270 K/ps", "note": "Over 8 of 8 sites, with a standard error of about 0.95. In r²SCAN the defect would probably ionise first at 1 of them.", "r²SCAN": 5.1, "HSE06": 4.7, "DD-PBE0": 4.3, "HISS": 2.7, "HSE06, relaxed": 4.7}], "agreement": {"margin": 2.73, "all methods": {"on_each_member's_sign": {"agree": 0, "disagree": 0, "too_close_to_tell": 3}, "on_each_pair's_order": {"agree": 0, "disagree": 0, "too_close_to_tell": 3}}, "HSE06 against r²SCAN": {"on_each_member's_sign": {"agree": 3, "disagree": 0}, "on_each_pair's_order": {"agree": 0, "disagree": 0, "too_close_to_tell": 3}, "mean_difference": -0.433, "mean_absolute_difference_as_percent_of_the_mean_size": 9.0, "mean_absolute_difference_in_changes_between_members_as_percent_of_their_mean_size": null}, "DD-PBE0 against r²SCAN": {"on_each_member's_sign": {"agree": 3, "disagree": 0}, "on_each_pair's_order": {"agree": 0, "disagree": 0, "too_close_to_tell": 3}, "mean_difference": -0.733, "mean_absolute_difference_as_percent_of_the_mean_size": 15.2, "mean_absolute_difference_in_changes_between_members_as_percent_of_their_mean_size": null}, "HISS against r²SCAN": {"on_each_member's_sign": {"agree": 0, "disagree": 0, "too_close_to_tell": 3}, "on_each_pair's_order": {"agree": 0, "disagree": 0, "too_close_to_tell": 3}, "mean_difference": -2.17, "mean_absolute_difference_as_percent_of_the_mean_size": 44.8, "mean_absolute_difference_in_changes_between_members_as_percent_of_their_mean_size": null}, "HSE06, relaxed against r²SCAN": {"on_each_member's_sign": {"agree": 3, "disagree": 0}, "on_each_pair's_order": {"agree": 0, "disagree": 0, "too_close_to_tell": 3}, "mean_difference": -0.433, "mean_absolute_difference_as_percent_of_the_mean_size": 9.0, "mean_absolute_difference_in_changes_between_members_as_percent_of_their_mean_size": null}}}, {"quantity": "the mean over sites of the barrier of the lowest hop found at charge 0 (from two H on metals to H₂), in eV", "methods_and_checks": ["Plane-wave PAW DFT, in periodic amorphous cells of about 72 metal atoms that a learned potential quenched and r²SCAN relaxed. r²SCAN found the structures, and the hybrids are single points there. DD-PBE0 has 1/ε∞ of exact exchange, and HISS is a double range-separated hybrid. \"HSE06, relaxed\" is no single point, but has each structure converged again in HSE06. At each charge DFT relaxed starting structures about the site, and for a full shell that stayed there a learned potential proposed more. The lowest form at the site was taken, which needn't be the lowest in the cell. Where hops were searched, it then settled, step by step, into any lower minimum that it reaches with its electrons kept, either over less than 0.2 eV or, if that minimum is no hop away, by a way no higher than its lowest hop. Values are for the settled form unless they say otherwise. At charge 0 only forms with both H on metals were searched, and others may lie lower. At +2, which was searched less widely, the pair is H₂, or one H on metal with a hydroxyl near it. A hop moves an O or H by over 1.5 Å to another site, or changes what an H is bonded to. It keeps any trapped electrons at every minimum and saddle on its way, and in r²SCAN has a barrier back of at least 0.15 eV. Its barrier is r²SCAN's highest saddle over the start, with no zero-point energy or correction for images. Where it has several, those within 0.1 eV of that one were tested too, and some lower ones, as where its prefactor is large. Its rate adds the waiting time over any of them that lengthens the wait by a quarter or more in some method. An untested one may still be the slowest. A rate is along that one way, and counts no time in any minimum but the start. A hop's end may fall further. A single hop may be undone, so these aren't the activation energies of diffusion. A hop is a site's lowest of its sort in r²SCAN, even where the defect would sooner ionise. A site has no value where none of that sort was converged, and may have none where its search suggests a lower one, so those that have one needn't be typical. Nor has it one in a method in which the hop is shallow, with a filled level at its start or a counted saddle over the conduction edge or within 0.3 eV of it. Two sites of a cell that give the same values, as where they lead to one form, count once. The methods share their sites, so they can agree on a difference that is only the sites' scatter, and the margin is only about one standard error of a difference. Against the RPA at the same structures, 36 barriers of defects with H were on average 12% lower in r²SCAN, and 7 to 8% in HSE06 and DD-PBE0, while HISS's scattered by 12%. For 24 of bare vacancies, the root mean square difference was 5% in HSE06 and DD-PBE0, 10% in r²SCAN and 14% in HISS. Converged again in cells eight times as large, in r²SCAN at the lower cutoff, 61 barriers moved by 0.10 eV (root mean square; 12% of their mean), and most where the defect rearranges the film widely. Nine more had saddles whose filled level lay over r²SCAN's conduction edge or within 0.3 eV of it, and at least four of those ionised. Even with their electrons kept at the defect, the nine fell by 25% on average (17% in HSE06 at those structures), and two by over 75%. We found no measured barrier or rate that is known to be this defect's, so these values are unchecked. Models of films' anneals and transistors' drift that were built on like calculations have missed their tests against measurements."], "members": [{"member": "cooled at 3 K/ps", "note": "Over 5 of 8 sites, with a standard error of about 0.14. In r²SCAN the defect would probably ionise first at 2 of them.", "r²SCAN": 1.18, "HSE06": 1.31, "DD-PBE0": 1.36, "HISS": 1.56, "HSE06, relaxed": 1.31}, {"member": "cooled at 10 K/ps", "note": "Over 13 of 16 sites, with a standard error of about 0.05. In r²SCAN the hop is shallow at 3 of them, where a larger cell would probably lower its barrier.", "HSE06": 1.31, "DD-PBE0": 1.36, "HISS": 1.49, "HSE06, relaxed": 1.31}, {"member": "cooled at 270 K/ps", "note": "Over 6 of 8 sites, with a standard error of about 0.10. In r²SCAN the defect would probably ionise first at 1 of them, and the hop is shallow at 3 of them, where a larger cell would probably lower its barrier.", "HSE06": 1.65, "DD-PBE0": 1.72, "HISS": 1.93, "HSE06, relaxed": 1.65}], "agreement": {"margin": 0.19, "all methods": {"on_each_member's_sign": {"agree": 3, "disagree": 0}, "on_each_pair's_order": {"agree": 2, "disagree": 0, "too_close_to_tell": 1}}, "DD-PBE0 against HSE06": {"on_each_member's_sign": {"agree": 3, "disagree": 0}, "on_each_pair's_order": {"agree": 2, "disagree": 0, "too_close_to_tell": 1}, "mean_difference": 0.0567, "mean_absolute_difference_as_percent_of_the_mean_size": 4.0, "mean_absolute_difference_in_changes_between_members_as_percent_of_their_mean_size": 5.9}, "HISS against HSE06": {"on_each_member's_sign": {"agree": 3, "disagree": 0}, "on_each_pair's_order": {"agree": 2, "disagree": 0, "too_close_to_tell": 1}, "mean_difference": 0.237, "mean_absolute_difference_as_percent_of_the_mean_size": 16.6, "mean_absolute_difference_in_changes_between_members_as_percent_of_their_mean_size": 29.4}, "HSE06, relaxed against HSE06": {"on_each_member's_sign": {"agree": 3, "disagree": 0}, "on_each_pair's_order": {"agree": 2, "disagree": 0, "too_close_to_tell": 1}, "mean_difference": 0.0, "mean_absolute_difference_as_percent_of_the_mean_size": 0.0, "mean_absolute_difference_in_changes_between_members_as_percent_of_their_mean_size": 0.0}}}, {"quantity": "the mean over sites of log10 of the rate per second of the lowest hop found at charge 0 (from two H on metals to H₂), at 400 °C", "methods_and_checks": ["Plane-wave PAW DFT, in periodic amorphous cells of about 72 metal atoms that a learned potential quenched and r²SCAN relaxed. r²SCAN found the structures, and the hybrids are single points there. DD-PBE0 has 1/ε∞ of exact exchange, and HISS is a double range-separated hybrid. \"HSE06, relaxed\" is no single point, but has each structure converged again in HSE06. At each charge DFT relaxed starting structures about the site, and for a full shell that stayed there a learned potential proposed more. The lowest form at the site was taken, which needn't be the lowest in the cell. Where hops were searched, it then settled, step by step, into any lower minimum that it reaches with its electrons kept, either over less than 0.2 eV or, if that minimum is no hop away, by a way no higher than its lowest hop. Values are for the settled form unless they say otherwise. At charge 0 only forms with both H on metals were searched, and others may lie lower. At +2, which was searched less widely, the pair is H₂, or one H on metal with a hydroxyl near it. A hop moves an O or H by over 1.5 Å to another site, or changes what an H is bonded to. It keeps any trapped electrons at every minimum and saddle on its way, and in r²SCAN has a barrier back of at least 0.15 eV. Its barrier is r²SCAN's highest saddle over the start, with no zero-point energy or correction for images. Where it has several, those within 0.1 eV of that one were tested too, and some lower ones, as where its prefactor is large. Its rate adds the waiting time over any of them that lengthens the wait by a quarter or more in some method. An untested one may still be the slowest. A rate is along that one way, and counts no time in any minimum but the start. A hop's end may fall further. A single hop may be undone, so these aren't the activation energies of diffusion. A hop is a site's lowest of its sort in r²SCAN, even where the defect would sooner ionise. A site has no value where none of that sort was converged, and may have none where its search suggests a lower one, so those that have one needn't be typical. Nor has it one in a method in which the hop is shallow, with a filled level at its start or a counted saddle over the conduction edge or within 0.3 eV of it. Rates are from harmonic transition-state theory with quantum modes and no thermal expansion, times Skodje and Truhlar's tunnelling factor for a parabolic barrier. A prefactor is one saddle's rate divided by exp(−barrier/kT), so it includes the zero-point energy, which the barrier leaves out. Every method's rate has r²SCAN's prefactor, in which any other mode within 15 cm⁻¹ of zero counts as 15. Two sites of a cell that give the same values, as where they lead to one form, count once. The methods share their sites, so they can agree on a difference that is only the sites' scatter, and the margin is only about one standard error of a difference. Against the RPA at the same structures, 36 barriers of defects with H were on average 12% lower in r²SCAN, and 7 to 8% in HSE06 and DD-PBE0, while HISS's scattered by 12%. For 24 of bare vacancies, the root mean square difference was 5% in HSE06 and DD-PBE0, 10% in r²SCAN and 14% in HISS. Converged again in cells eight times as large, in r²SCAN at the lower cutoff, 61 barriers moved by 0.10 eV (root mean square; 12% of their mean), and most where the defect rearranges the film widely. Nine more had saddles whose filled level lay over r²SCAN's conduction edge or within 0.3 eV of it, and at least four of those ionised. Even with their electrons kept at the defect, the nine fell by 25% on average (17% in HSE06 at those structures), and two by over 75%. We found no measured barrier or rate that is known to be this defect's, so these values are unchecked. Models of films' anneals and transistors' drift that were built on like calculations have missed their tests against measurements."], "members": [{"member": "cooled at 3 K/ps", "note": "Over 5 of 8 sites, with a standard error of about 0.87. In r²SCAN the defect would probably ionise first at 2 of them.", "r²SCAN": 5.1, "HSE06": 4.2, "DD-PBE0": 3.8, "HISS": 2.3, "HSE06, relaxed": 4.2}, {"member": "cooled at 10 K/ps", "note": "Over 13 of 16 sites, with a standard error of about 0.51. In r²SCAN the hop is shallow at 3 of them, where a larger cell would probably lower its barrier.", "HSE06": 3.8, "DD-PBE0": 3.4, "HISS": 2.4, "HSE06, relaxed": 3.8}, {"member": "cooled at 270 K/ps", "note": "Over 6 of 8 sites, with a standard error of about 0.73. In r²SCAN the defect would probably ionise first at 1 of them, and the hop is shallow at 3 of them, where a larger cell would probably lower its barrier.", "HSE06": 1.8, "DD-PBE0": 1.3, "HISS": -0.3, "HSE06, relaxed": 1.8}], "agreement": {"margin": 1.23, "all methods": {"on_each_member's_sign": {"agree": 2, "disagree": 0, "too_close_to_tell": 1}, "on_each_pair's_order": {"agree": 2, "disagree": 0, "too_close_to_tell": 1}}, "DD-PBE0 against HSE06": {"on_each_member's_sign": {"agree": 3, "disagree": 0}, "on_each_pair's_order": {"agree": 2, "disagree": 0, "too_close_to_tell": 1}, "mean_difference": -0.433, "mean_absolute_difference_as_percent_of_the_mean_size": 13.3, "mean_absolute_difference_in_changes_between_members_as_percent_of_their_mean_size": 4.2}, "HISS against HSE06": {"on_each_member's_sign": {"agree": 2, "disagree": 0, "too_close_to_tell": 1}, "on_each_pair's_order": {"agree": 2, "disagree": 0, "too_close_to_tell": 1}, "mean_difference": -1.8, "mean_absolute_difference_as_percent_of_the_mean_size": 55.1, "mean_absolute_difference_in_changes_between_members_as_percent_of_their_mean_size": 29.2}, "HSE06, relaxed against HSE06": {"on_each_member's_sign": {"agree": 3, "disagree": 0}, "on_each_pair's_order": {"agree": 2, "disagree": 0, "too_close_to_tell": 1}, "mean_difference": 0.0, "mean_absolute_difference_as_percent_of_the_mean_size": 0.0, "mean_absolute_difference_in_changes_between_members_as_percent_of_their_mean_size": 0.0}}}]}